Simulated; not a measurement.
{"series": "Permittivity and gap: rutile TiO₂ with 1 Mg for Ti and 1 O vacancy in 8 formula units, in the lowest arrangement found, as a (001) film under biaxial strain", "what_changes": "the strain", "about": "These values are gathered from the members' own records, and the series may have further members that aren't given here. A pair of members is compared in the methods that have both. The methods disagree on it if two put it in opposite orders, each by more than any stated margin, and it's otherwise too close to tell if one is within that margin. Signs are counted likewise. A percentage is null where the mean size is within the margin. Agreement between methods doesn't show that they're right.", "quantities": [{"quantity": "1000 over the static permittivity normal to the film", "methods_and_checks": ["DFT in VASP at 0 K, in small ordered cells, from structures that the learned potential PET-MAD proposed. Each functional has its own relaxations. A ferroelectric cell's permittivity is that of one frozen domain. So a dopant or strain that makes it more polar can lower it here, and yet raise it at room temperature, by bringing the Curie point nearer. No such permittivity has a check against measurements. Of the checks against measurements that bear on such cells, r²SCAN+rVV10 passed 1 and missed 4, as the members' records say. It missed the check of changes with doping and alloying. A doped cell is one arrangement in one shape of cell, either of which can decide the sign of a change. Undoped rutile TiO₂ is much too soft here. Its permittivity in r²SCAN+rVV10 is about 270 along a and 440 along c, against a measured 90 and 167 at room temperature, and 115 and 251 at 4 K (Samara and Peercy). So it probably turns polar too readily with strain or dopants. In PBEsol even the stress-free crystal distorts, by its vibration at (½, ½, ¼), which the real one doesn't."], "members": [{"member": "−2%", "note": "By formal charges, its ions' shifts give a polarisation in µC/cm² of 15.5 in r²SCAN+rVV10, 17.1 in PBEsol and 15.9 in the LDA. Its own record lists a doubt.", "r²SCAN+rVV10": 11.9, "PBEsol": 9.5, "LDA": 13.4}, {"member": "0%", "note": "By formal charges, its ions' shifts give a polarisation in µC/cm² of 14.5 in r²SCAN+rVV10, 16.1 in PBEsol and 15.5 in the LDA. Its own record lists a doubt.", "r²SCAN+rVV10": 10.2, "PBEsol": 7.2, "LDA": 11.7}, {"member": "+2%", "note": "By formal charges, its ions' shifts give a polarisation in µC/cm² of 13 in r²SCAN+rVV10, 14.1 in PBEsol and 14.8 in the LDA. Its own record lists a doubt.", "r²SCAN+rVV10": 8.7, "PBEsol": 6.1, "LDA": 9.3}], "agreement": {"margin": 0.3, "all methods": {"on_each_member's_sign": {"agree": 3, "disagree": 0}, "on_each_pair's_order": {"agree": 3, "disagree": 0}}, "PBEsol against r²SCAN+rVV10": {"on_each_member's_sign": {"agree": 3, "disagree": 0}, "on_each_pair's_order": {"agree": 3, "disagree": 0}, "mean_difference": -2.67, "mean_absolute_difference_as_percent_of_the_mean_size": 26.0, "mean_absolute_difference_in_changes_between_members_as_percent_of_their_mean_size": 18.7}, "LDA against r²SCAN+rVV10": {"on_each_member's_sign": {"agree": 3, "disagree": 0}, "on_each_pair's_order": {"agree": 3, "disagree": 0}, "mean_difference": 1.2, "mean_absolute_difference_as_percent_of_the_mean_size": 11.7, "mean_absolute_difference_in_changes_between_members_as_percent_of_their_mean_size": 28.1}}}, {"quantity": "1000 over the mean static permittivity", "methods_and_checks": ["DFT in VASP at 0 K, in small ordered cells, from structures that the learned potential PET-MAD proposed. Each functional has its own relaxations. A ferroelectric cell's permittivity is that of one frozen domain. So a dopant or strain that makes it more polar can lower it here, and yet raise it at room temperature, by bringing the Curie point nearer. No such permittivity has a check against measurements. Of the checks against measurements that bear on such cells, r²SCAN+rVV10 passed 1 and missed 4, as the members' records say. It missed the check of changes with doping and alloying. A doped cell is one arrangement in one shape of cell, either of which can decide the sign of a change. Undoped rutile TiO₂ is much too soft here. Its permittivity in r²SCAN+rVV10 is about 270 along a and 440 along c, against a measured 90 and 167 at room temperature, and 115 and 251 at 4 K (Samara and Peercy). So it probably turns polar too readily with strain or dopants. In PBEsol even the stress-free crystal distorts, by its vibration at (½, ½, ¼), which the real one doesn't."], "members": [{"member": "−2%", "note": "By formal charges, its ions' shifts give a polarisation in µC/cm² of 15.5 in r²SCAN+rVV10, 17.1 in PBEsol and 15.9 in the LDA. Its own record lists a doubt.", "r²SCAN+rVV10": 14.2, "PBEsol": 10.6, "LDA": 15.2}, {"member": "0%", "note": "By formal charges, its ions' shifts give a polarisation in µC/cm² of 14.5 in r²SCAN+rVV10, 16.1 in PBEsol and 15.5 in the LDA. Its own record lists a doubt.", "r²SCAN+rVV10": 12.7, "PBEsol": 9.6, "LDA": 14.2}, {"member": "+2%", "note": "By formal charges, its ions' shifts give a polarisation in µC/cm² of 13 in r²SCAN+rVV10, 14.1 in PBEsol and 14.8 in the LDA. Its own record lists a doubt.", "r²SCAN+rVV10": 10.4, "PBEsol": 8.6, "LDA": 12.0}], "agreement": {"margin": 0.4, "all methods": {"on_each_member's_sign": {"agree": 3, "disagree": 0}, "on_each_pair's_order": {"agree": 3, "disagree": 0}}, "PBEsol against r²SCAN+rVV10": {"on_each_member's_sign": {"agree": 3, "disagree": 0}, "on_each_pair's_order": {"agree": 3, "disagree": 0}, "mean_difference": -2.83, "mean_absolute_difference_as_percent_of_the_mean_size": 22.8, "mean_absolute_difference_in_changes_between_members_as_percent_of_their_mean_size": 47.4}, "LDA against r²SCAN+rVV10": {"on_each_member's_sign": {"agree": 3, "disagree": 0}, "on_each_pair's_order": {"agree": 3, "disagree": 0}, "mean_difference": 1.37, "mean_absolute_difference_as_percent_of_the_mean_size": 11.0, "mean_absolute_difference_in_changes_between_members_as_percent_of_their_mean_size": 15.8}}}, {"quantity": "the permittivity between fields of ±1 MV/cm normal to the film", "methods_and_checks": ["DFT in VASP at 0 K, in small ordered cells, from structures that the learned potential PET-MAD proposed. Each functional has its own relaxations. Of the checks against measurements that bear on such cells, r²SCAN+rVV10 passed none and missed 1, as the members' records say. A doped cell is one arrangement in one shape of cell, either of which can decide the sign of a change."], "members": [{"member": "−2%", "note": "Its own record lists a doubt.", "r²SCAN+rVV10": 80.4, "PBEsol": 99.4, "LDA": 73.1}, {"member": "0%", "note": "Its own record lists a doubt.", "r²SCAN+rVV10": 93.3, "PBEsol": 119.0, "LDA": 82.2}, {"member": "+2%", "note": "Its own record lists a doubt.", "r²SCAN+rVV10": 109.0, "PBEsol": 144.0, "LDA": 100.0}], "agreement": {"margin": 3.0, "all methods": {"on_each_member's_sign": {"agree": 3, "disagree": 0}, "on_each_pair's_order": {"agree": 3, "disagree": 0}}, "PBEsol against r²SCAN+rVV10": {"on_each_member's_sign": {"agree": 3, "disagree": 0}, "on_each_pair's_order": {"agree": 3, "disagree": 0}, "mean_difference": 26.6, "mean_absolute_difference_as_percent_of_the_mean_size": 28.2, "mean_absolute_difference_in_changes_between_members_as_percent_of_their_mean_size": 55.9}, "LDA against r²SCAN+rVV10": {"on_each_member's_sign": {"agree": 3, "disagree": 0}, "on_each_pair's_order": {"agree": 3, "disagree": 0}, "mean_difference": -9.13, "mean_absolute_difference_as_percent_of_the_mean_size": 9.7, "mean_absolute_difference_in_changes_between_members_as_percent_of_their_mean_size": 13.3}}}, {"quantity": "the gap, in eV", "methods_and_checks": ["DFT in VASP at 0 K, in small ordered cells, from structures that the learned potential PET-MAD proposed. Each functional has its own relaxations, but for the hybrids and any G₀W₀, which are on the r²SCAN+rVV10 structures. Of the checks against measurements that bear on such cells, HSE06 passed 1 and missed none, as the members' records say. A doped cell is one arrangement in one shape of cell, either of which can decide the sign of a change."], "members": [{"member": "−2%", "note": "Its own record lists a doubt.", "r²SCAN+rVV10": 2.58, "PBEsol": 2.19, "LDA": 2.19, "HSE06": 3.78, "dielectric-dependent hybrid": 3.62}, {"member": "0%", "note": "Its own record lists a doubt.", "r²SCAN+rVV10": 2.58, "PBEsol": 2.21, "LDA": 2.19, "HSE06": 3.78, "dielectric-dependent hybrid": 3.65}, {"member": "+2%", "note": "Its own record lists a doubt.", "r²SCAN+rVV10": 2.63, "PBEsol": 2.28, "LDA": 2.24, "HSE06": 3.84, "dielectric-dependent hybrid": 3.76}], "agreement": {"margin": 0.02, "all methods": {"on_each_member's_sign": {"agree": 3, "disagree": 0}, "on_each_pair's_order": {"agree": 2, "disagree": 0, "too_close_to_tell": 1}}, "PBEsol against r²SCAN+rVV10": {"on_each_member's_sign": {"agree": 3, "disagree": 0}, "on_each_pair's_order": {"agree": 2, "disagree": 0, "too_close_to_tell": 1}, "mean_difference": -0.37, "mean_absolute_difference_as_percent_of_the_mean_size": 14.2, "mean_absolute_difference_in_changes_between_members_as_percent_of_their_mean_size": 80.0}, "LDA against r²SCAN+rVV10": {"on_each_member's_sign": {"agree": 3, "disagree": 0}, "on_each_pair's_order": {"agree": 2, "disagree": 0, "too_close_to_tell": 1}, "mean_difference": -0.39, "mean_absolute_difference_as_percent_of_the_mean_size": 15.0, "mean_absolute_difference_in_changes_between_members_as_percent_of_their_mean_size": 0.0}, "HSE06 against r²SCAN+rVV10": {"on_each_member's_sign": {"agree": 3, "disagree": 0}, "on_each_pair's_order": {"agree": 2, "disagree": 0, "too_close_to_tell": 1}, "mean_difference": 1.2, "mean_absolute_difference_as_percent_of_the_mean_size": 46.3, "mean_absolute_difference_in_changes_between_members_as_percent_of_their_mean_size": 20.0}, "dielectric-dependent hybrid against r²SCAN+rVV10": {"on_each_member's_sign": {"agree": 3, "disagree": 0}, "on_each_pair's_order": {"agree": 2, "disagree": 0, "too_close_to_tell": 1}, "mean_difference": 1.08, "mean_absolute_difference_as_percent_of_the_mean_size": 41.6, "mean_absolute_difference_in_changes_between_members_as_percent_of_their_mean_size": 180.0}}}]}